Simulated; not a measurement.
{"formula": "Na2TiO2F", "space_group": "C2/m", "property": "orbital make-up of the electronic states", "method": {"name": "r²SCAN+U (U = 1.4 eV on Ti), with Löwdin's projections of the states", "program": "our DFT code", "known_error": "In our tests on eleven compounds of Cr to Ni, VASP's U, which acts on other orbitals than our DFT code's, gave the d states 1 to 9 points more of the valence edge, in one made the lowest empty state another band's, and moved the d states' centre up by up to 0.4 eV and the anion's p down by up to 0.6 in the five where those were compared, while another choice of orbitals often changes a share by 10 to 60% of itself."}, "notes": ["Our DFT code projects the states on free atoms' orbitals, made orthogonal by Löwdin's method, and our own script averages over energy, so counts and shares are approximate.", "A shell's centre is the mean energy of the middle 80% of its filled states, over all its element's atoms, and its marks are the means around their 10% and 90% points. Its count includes its share of the bonds, so a formally empty shell has one too.", "What a shell has below the lowest energy that is counted, as in the 2s bands of N, O and F, is left out, so its count can be short.", "Energies are from the valence-band top, and states are counted down to −12 eV. A shell may have gaps between its marks, so its centre is a mean and needn't be a level. Weight in a distant band can pull a mark far out, and the centre too.", "The U lowers the filled states of the shell that it acts on and raises the empty ones, so these figures depend on its size.", "The shares of the highest filled and the lowest empty state are means over any states that are degenerate with them. Those within 0.3 eV can differ, since a flatter band nearby can outweigh that state.", "The rest of the states lies in shells that aren't named, such as most elements' outer s, or in no orbital, as between the atoms. Most metals' empty p shells aren't projected on, so their neighbours' counts and shares take in part of that weight.", "The remaining notes are on the crystal's structure and ground state.", "r²SCAN+U can choose the wrong magnetic order, or give one to a crystal that really has none.", "A U can give moments to a compound with one d electron that really has none, as it does the metal SrVO₃, and VO₂, whose ions really pair.", "With a U, an order of the d orbitals can distort a crystal far more than it really does."], "caution": "The crystal's structure or ground state is in some doubt; see the notes after the results.", "structure": {"cell": {"a": 5.364, "b": 3.148, "c": 16.038, "beta": 90.3}, "sites": [["Na", "2a", 0, 0, 0], ["Na", "2c", 0, 0, 0.5], ["Na", "4i", 0.328, 0, 0.3297], ["Ti", "4i", 0.3361, 0, 0.8351], ["O", "4i", 0.0106, 0, 0.7694], ["O", "4i", 0.3383, 0, 0.0992], ["F", "4i", 0.3361, 0, 0.5851]], "relaxed_in": "r²SCAN+U (U = 1.4 eV on Ti)", "starting_structure": "a calculated one, made by putting other elements into a structure from the Materials Project or the Crystallography Open Database and relaxing it with the learned potential PET-OMat"}, "values": {"filled_shells": {"Ti 3d": {"electrons_per_atom": 2.2, "centre_eV": -3.27, "lower_mark_eV": -6.1, "upper_mark_eV": -0.1}, "O 2p": {"electrons_per_atom": 5.1, "centre_eV": -4.68, "lower_mark_eV": -6.0, "upper_mark_eV": -3.4}, "F 2p": {"electrons_per_atom": 5.8, "centre_eV": -6.01, "lower_mark_eV": -6.7, "upper_mark_eV": -5.5}}, "shares_within_0.3_eV_of_the_valence_band_top_percent": {"Ti 3d": 83, "O 2p": 15, "the rest": 2}, "shares_within_0.3_eV_of_the_conduction_band_bottom_percent": {"Ti 3d": 84, "O 2p": 11, "the rest": 5}, "shares_of_the_highest_filled_state_percent": {"Ti 3d": 80, "O 2p": 18, "the rest": 2}, "shares_of_the_lowest_empty_state_percent": {"Ti 3d": 81, "O 2p": 14, "the rest": 5}}, "ground_state": {"method": "r²SCAN+U", "program": "our DFT code", "energy_above_hull_meV_per_atom": 5, "magnetic_order": "antiferromagnetic"}, "notes_on_the_results": {"notes": ["The remaining notes are on the crystal's structure and ground state.", "The crystal's relaxation began in space group P-3m1 with 12 atoms in the primitive cell, and didn't keep that symmetry.", "Against the structure on which the magnetic orders were first compared, the lowest one's relaxation shifts atoms by up to 0.06 Å.", "The electrons with a U may settle in several states, and this is the lowest that a search found in this cell."]}, "run_times": {"this_property": ["Our DFT code, r²SCAN+U single point with density of states (24 atoms, 120 k-points, 792-point k-mesh for the density of states, spin-polarised): 84 s on 16 vCPUs (Intel Xeon)."]}}